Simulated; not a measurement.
{"formula": "Sr6Bi2P", "space_group": "P2_1/c", "property": "relaxed structure and formation energy", "method": {"name": "r²SCAN+rVV10", "program": "our DFT code"}, "notes": ["A learned potential took the relaxation's first steps, and DFT finished it. No distortion of lower symmetry was looked for, except any that an order of spins or orbitals brings, so the crystal may be unstable against one.", "The values with spin–orbit coupling rest on a further run, with no atom moved and the spins started along c. All the others leave it out. In our tests on six compounds, our DFT code and VASP differed by 0.01 eV per atom on average in the coupling's effect on the formation energy.", "Without spin–orbit coupling, which lowers free atoms of Tl, Pb, Bi and Po, the cohesive energy is too high.", "A label such as Sr1 counts that element's sites, in the structure's order.", "Our list of phases has no other structure of this formula, so none was compared.", "Its gap is called direct or indirect in the zone of the magnetic cell, which is twice as large as the crystal's primitive cell and folds its bands.", "Without spin–orbit coupling, the gap in r²SCAN+rVV10 of a compound of Pb, Bi or Po can be far wider than the real one, as it is in PbTe and Bi₂Te₃.", "r²SCAN+rVV10 can choose the wrong magnetic order, or give one to a crystal that really has none."], "caution": "Some of these results are doubtful; see the notes after them.", "structure": {"cell": {"a": 7.576, "b": 8.804, "c": 13.178, "beta": 124.35}, "sites": [["Sr", "4e", 0.1339, 0.0363, 0.2549], ["Sr", "4e", 0.2213, 0.6986, 0.0536], ["Sr", "4e", 0.387, 0.1726, 0.0626], ["Bi", "4e", 0.2906, 0.1038, 0.7439], ["P", "2a", 0, 0, 0]], "relaxed_in": "r²SCAN+rVV10", "before_relaxation": {"source": "a calculated one from the Alexandria database", "space_group": "P2_1/c", "cell": {"a": 7.646, "b": 8.8, "c": 13.392, "beta": 124.39}, "sites": [["Sr", "4e", 0.1403, 0.0352, 0.2543], ["Sr", "4e", 0.2227, 0.6972, 0.0529], ["Sr", "4e", 0.3801, 0.176, 0.0598], ["Bi", "4e", 0.2882, 0.1, 0.7455], ["P", "2a", 0, 0, 0]]}}, "values": {"formation_energy_eV_per_atom": -0.955, "energy_above_hull_meV_per_atom": 79, "cohesive_energy_eV_per_atom": 3.21, "band_gap_eV": 0.27, "gap_is_direct": true, "least_direct_gap_eV": 0.27, "density_g_per_cm3": 4.46, "volume_Å3_per_atom": 40.31, "magnetic_order": "antiferromagnetic", "kind_of_order_is_decided_in_this_method": true, "net_moment_μB_per_formula_unit": 0.0, "formation_energy_with_spin_orbit_eV_per_atom": -0.943, "band_gap_with_spin_orbit_eV": 0.25, "dimensions_of_bonding": 3, "is_polar": false, "nearest_neighbours_Å": {"Sr–P": 2.93, "Sr–Bi": 3.37}, "neighbours": {"Sr1": "1 P at 2.93 Å and 2 Bi at 3.41 and 3.45 Å", "Sr2": "1 P at 3.00 Å and 3 Bi (1 at 3.49, 1 at 3.56 and 1 at 3.73 Å) [SrPBi₃, with angles of 81 to 157°]", "Sr3": "1 P at 2.98 Å and 3 Bi (1 at 3.37, 1 at 3.48 and 1 at 3.88 Å)", "Bi": "8 Sr at 3.37 to 3.88 Å [1 more Sr at 4.52 Å]", "P": "6 Sr (2 at 2.93, 2 at 2.98 and 2 at 3.00 Å) [PSr₆ octahedron, angles 87 to 93°]"}, "lowest_mixture_of_other_formulas": [{"formula": "Sr5Bi2P", "space_group": "Pnma", "share_of_atoms": 0.889, "formation_energy_eV_per_atom": -1.163, "structure_is_by_analogy": true}, {"formula": "Sr", "share_of_atoms": 0.111}], "energy_above_that_mixture_meV_per_atom": 79}, "notes_on_the_results": {"notes": ["The hull is built from a list of measured and predicted phases of these elements, in the same method. Most of those were relaxed by a learned potential and then loosely by DFT, which in a few left the potential's cell as it was. Unlike the crystal, the competing phases and elements weren't searched for opposed orders of spins that no one atom holds, which could lower some of them.", "The formation energy is relative to fcc Sr (ferromagnetic in r²SCAN+rVV10, unlike the real metal; the moments lower that metal by about 8 meV per Sr atom), rhombohedral Bi and black P (measured enthalpies usually start from red P or else from white P, which lies higher).", "Each spin is spread over several atoms or lies between them. The spin density's absolute value adds up to 1.70 μB per formula unit, and the moments within atomic spheres, without their signs, to 0.13. The state that counts as parallel spins has a net moment of 1.00 μB per formula unit, though part of that state's own spin density is opposed, so that its absolute value adds up to 1.81.", "Spin–orbit coupling changes the gap by at most a third, and on average narrows the direct gaps by under a third of the least one, so the bands are taken not to be inverted by it. Its band edges weren't searched for again with spin–orbit coupling, so its gap with that may be too wide.", "Another opposed order of its spins, which wasn't relaxed, may lie as low, and would have somewhat different moments and bands."], "on_the_method": {"known_error": "On compounds with a large volume per atom in our tests, it missed measured formation enthalpies by 0.06 eV per atom and volumes by 1.7% on average. Its competing phases and elements may have used any of our builds. Put on one zero, their energies agreed within 0.13 meV per atom in nine of ten, but about one magnetic run in fifty ended in another state."}}, "run_times": {"relaxation_and_ground_state": ["The learned potential PET-MAD, first guess at the structure, which DFT may not use (18 atoms): 14 s on 4 vCPUs (AMD EPYC).", "Our DFT code, r²SCAN+rVV10 single point, 13 runs (spin-polarised): from 9 s (18 atoms, 24 k-points, light settings) to 46 s (36 atoms, 12 k-points, light settings) on 16 vCPUs, summing to 3.9 min.", "Our DFT code, r²SCAN+rVV10 single point (18 atoms, 24 k-points, light settings): 15 s on 4 vCPUs (AMD EPYC).", "Our DFT code, r²SCAN+rVV10 relaxation, 5 runs (18 atoms): from 19 s (60 k-points, spin-polarised, 2 steps) to 45 s (60 k-points, 4 steps) on 16 vCPUs, summing to 2.5 min.", "Our DFT code, r²SCAN+rVV10 single point, 28 runs (spin-polarised): from 25 s (18 atoms, 18 k-points, light settings) to 6.8 min (36 atoms, 9 k-points, light settings) on 4 vCPUs (Intel Xeon), summing to 55 min.", "Our DFT code, r²SCAN+rVV10 single point, 4 runs (36 atoms, spin-polarised): from 2.8 min (72 k-points) to 3.7 min (30 k-points) on 16 vCPUs (Intel Xeon), summing to 13 min.", "Our DFT code, r²SCAN+rVV10 relaxation (36 atoms, 32 k-points, spin-polarised, 3 steps): 2.2 min on 16 vCPUs (Intel Xeon).", "Our DFT code, r²SCAN+rVV10 single point with band energies, 4 runs (36 atoms, spin-polarised): from 1.7 min (12 k-points, bands at 14 k-points) to 7.6 min (32 k-points, bands at 45 k-points) on 16 vCPUs (Intel Xeon), summing to 15 min.", "Our DFT code, r²SCAN+rVV10+SOC single point with band energies (36 atoms, 12 k-points, bands at 14 k-points): 53 min on 16 vCPUs (Intel Xeon).", "Together these used 27 vCPU-hours."]}}